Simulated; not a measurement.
{"formula": "Sn(IO3)4", "space_group": "P-1", "property": "point defect", "of": {"defect": "O vacancy", "site": ["O", "2i", 0.2672, 0.1377, 0.5533]}, "method": {"name": "DD-RSH-CAM supercell at one k-point, with the atoms held where r²SCAN+rVV10 left them after a search in PBEsol, and corrected for its size", "program": "VASP 6.6.1, with our DFT code for the band gap and the permittivities, and pydefect 0.10.1 for the correction", "known_error": "Seven anion vacancies' levels were 0.2 eV from measured ones on average."}, "notes": ["In our tests on nine oxides of Zn, Cd or main-group metals, DD-RSH-CAM's gap was always wider than the measured one, by 0.7 eV on average. So this gap may be too wide, and levels may lie nearer one edge or both than is given.", "The remaining notes are on the crystal's structure and ground state.", "The gap in r²SCAN+rVV10 is typically 20 to 30% too narrow, by our tests."], "caution": "Some of these results are doubtful; see the notes after them.", "values": {"host_band_gap_eV": 5.47, "stable_charges": [2, 0], "further_charges_may_be_stable": true, "transition_levels": [{"charges": "+2/0", "above_valence_band_eV": 2.54, "below_conduction_band_eV": 2.93}]}, "structure": {"cell": {"a": 5.054, "b": 6.196, "c": 8.338, "alpha": 88.43, "beta": 88.81, "gamma": 89.26}, "sites": [["Sn", "1a", 0, 0, 0], ["I", "2i", 0.0142, 0.2946, 0.6544], ["I", "2i", 0.4969, 0.2293, 0.2598], ["O", "2i", 0.1435, 0.2515, 0.8605], ["O", "2i", 0.1585, 0.563, 0.6209], ["O", "2i", 0.2143, 0.0563, 0.2], ["O", "2i", 0.2672, 0.1377, 0.5533], ["O", "2i", 0.3057, 0.7996, 0.9261], ["O", "2i", 0.3479, 0.4818, 0.2094]], "relaxed_in": "r²SCAN+rVV10", "starting_structure": "a measured one from the Crystallography Open Database"}, "ground_state": {"method": "r²SCAN+rVV10", "program": "our DFT code", "energy_above_hull_meV_per_atom": 4, "magnetic_order": "none"}, "notes_on_the_results": {"notes": ["Charges from +2 to 0 were calculated, in a supercell of 68 atoms whose images lie 10.3 Å apart. There, at one mean-value k-point, away from Γ, VASP relaxed seven defect structures with PBEsol, and then, with r²SCAN+rVV10, the best at each charge that the defect held. A relaxation stops, often at its first step in the second functional, once it is predicted to gain under 4 meV more in the first or 8 meV in the second, and that gain is counted. One that runs out of steps may have up to 50 meV left. The size correction (after Kumagai and Oba) uses a static permittivity of 8.3 to 13.5 by axis. Of three sites it is on the one that is lowest at a charge of +2, by 1.00 and 1.06 eV in PBEsol. Its other charges were started only there, and on another site its levels may differ. Of the six sites that O has, only three were calculated.", "VASP then ran DD-RSH-CAM on three of the defect's structures and on the perfect cell, with the atoms held. Those are the states that were stable in r²SCAN or might become so, and the hybrid hasn't tested any other charge. The valence-band top is the perfect cell's highest level, moved by r²SCAN's step from its k-point to the true top, and the gap of 5.5 eV is DD-RSH-CAM's by our DFT code. These values leave out spin–orbit coupling, which narrows the ground state's gap by 0.04 eV. DD-RSH-CAM's share of exact exchange falls from 100% at short range to 24% at long range, which is the inverse of the crystal's electronic permittivity, and is half way between at 0.4 Å.", "As the Fermi level rises through the gap, the defect's charge goes from +2 to 0. (+2/0) lies 2.54 eV above the valence-band top and 2.93 eV below the conduction-band bottom. It takes more than one electron at once (negative U), and there the charge +1 lies 0.25 eV higher. No negative state was found to be stable in the gap.", "Counting from the valence-band top, the study from r²SCAN+rVV10's energies, in HSE06's gap of 4.2 eV, has (+2/0) at 1.76 eV. That puts (+2/0) 2.45 eV below HSE06's conduction-band bottom.", "At a charge of +2, its nearest I (at first 1.81 Å away) moves about 0.6 Å outwards. At a charge of 0, its nearest I (at first 1.81 Å away) moves about 0.25 Å inwards.", "At a charge of +2, DD-RSH-CAM leaves a force of 2.0 eV/Å, net of any in the perfect cell, on an atom, so that state might gain up to some tenths of an eV by relaxing.", "No run was made at a negative charge, since the search stops where PBEsol shows no level of the defect's own for more electrons, so such a state isn't ruled out."]}, "run_times": {"this_property": ["Our DFT code, r²SCAN DFPT permittivity and Born charges with their ground state (17 atoms, 36 k-points, further k-points of its own for the field's response): 21 s on 16 vCPUs (AMD EPYC).", "Our DFT code, RPA@r²SCAN dielectric matrix at one q-point with its ground state (17 atoms, 2 k-points, 1,089 empty bands, 150 eV screening cutoff): 13 s on 16 vCPUs (AMD EPYC).", "Our DFT code, DD-RSH-CAM single point (17 atoms, 24 k-points): 83 s on 16 vCPUs (Intel Xeon).", "Our DFT code, DD-RSH-CAM's screened stand-in single point with band energies (17 atoms, 24 k-points, bands at 5 k-points): 3.0 min on 16 vCPUs (Intel Xeon).", "Our DFT code, r²SCAN single point (17 atoms, 36 k-points): 15 s on 4 vCPUs (AMD EPYC).", "Our DFT code, r²SCAN single point (17 atoms, 144 k-points): 12 s on 16 vCPUs (AMD EPYC).", "Our DFT code, r²SCAN single point with band energies, 3 runs (17 atoms, 36 k-points): from 8 s (bands at 30 k-points) to 17 s (bands at 131 k-points) on 16 vCPUs (AMD EPYC), summing to 35 s.", "Our DFT code, HSE06 single point with band energies (17 atoms, 24 k-points, bands at 5 k-points): 77 s on 16 vCPUs (AMD EPYC).", "Our DFT code, r²SCAN single point with band energies (17 atoms, 72 k-points, bands at 4 k-points): 8 s on 16 vCPUs (AMD EPYC).", "Our DFT code, r²SCAN DFPT Γ-point phonons, permittivity and Born charges with their ground state (17 atoms, 36 k-points, further k-points of its own for the field's response): 36 s on 16 vCPUs (AMD EPYC).", "pydefect, finite-size charge corrections, 10 runs: 2 to 3 s each on 4 vCPUs, summing to 21 s.", "Its runs, timed or not, include those on the perfect crystal, and the semilocal search for the defect's structures."]}}